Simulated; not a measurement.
{"formula": "Mn5Si3O12", "space_group": "I4_1/acd", "property": "relaxed structure and ground state", "method": {"name": "SCAN", "program": "VASP 6.6.1", "in_general": "The crystal is relaxed with density functional theory in VASP, a plane-wave PAW code, using SCAN, a meta-GGA functional, with spin. DFT starts from a learned potential's guess (PET-MAD or PET-OMat) where that lies near the starting structure, and from the starting structure too where the guess goes far. A few collinear magnetic orders are tried wherever a moment survives, and the relaxation keeps the starting symmetry unless such an order lowers it. All this is at 0 K, for perfectly ordered crystals, without zero-point energy, spin–orbit coupling, a Hubbard U or long-range dispersion forces. VASP gives the energies, forces and stresses, and our own optimiser moves the atoms and the cell, with the stress corrected for the finite cutoff."}, "caution": "Some of these results are doubtful; see the notes after them.", "values": {"volume_Å3_per_atom": 10.25, "density_g_per_cm3": 4.46, "formation_energy_eV_per_atom": -2.426, "band_gap_eV": 1.22, "least_direct_gap_eV": 1.24, "magnetic_order": "ferrimagnetic", "net_spin_moment_μB_per_formula_unit": 13.0, "largest_atomic_spin_moment_μB": 4.37}, "structure": {"origin_choice": 2, "cell": {"a": 11.568, "c": 12.257}, "sites": [["Mn", "8b", 0, 0.25, 0.125], ["Mn", "16c", 0, 0, 0], ["Mn", "16e", 0.122, 0, 0.25], ["Si", "8a", 0, 0.25, 0.375], ["Si", "16e", 0.376, 0, 0.25], ["O", "32g", 0.0349, 0.0582, 0.6628], ["O", "32g", 0.0499, 0.1527, 0.9599], ["O", "32g", 0.1552, 0.0328, 0.4512]], "relaxed_in": "SCAN", "starting_structure": "a measured one from the Crystallography Open Database", "before_relaxation": {"space_group": "Ia-3d", "cell": {"a": 11.801}, "sites": [["Mn", "16a", 0, 0, 0], ["Mn", "24c", 0.125, 0, 0.25], ["Si", "24d", 0.375, 0, 0.25], ["O", "96h", 0.0362, 0.0516, 0.6569]]}}, "measured": ["Measured at 298 K, in space group Ia-3d: a = 11.801 Å (Arlt et al., Physics and Chemistry of Minerals, 1998; COD 9006585). That crystal was made under high pressure. The relaxed volume is 0.2% smaller. The relaxed crystal is less symmetric than the measured one: its cell's shape differs by strains of up to 3.9%, and its atoms are displaced by up to 0.11 Å."], "notes_on_the_results": {"notes": ["Relaxed Mn₅Si₃O₁₂: space group I4_1/acd, 80 atoms in the primitive cell, 10.25 Å³ per atom, 4.46 g/cm³", "The crystal began in space group Ia-3d with 80 atoms in the primitive cell, and lost some of that symmetry.", "Neighbours: Mn1 and Mn3 have 8 O at 2.21 to 2.52 Å. Mn2 has 6 O (2 at 1.92, 2 at 1.93 and 2 at 2.15 Å) [MnO₆ octahedron, uneven bonds]. Si1 and Si2 have 4 O at 1.63 to 1.65 Å [SiO₄ tetrahedron, angles 98 to 117°]. O1 has 1 Si at 1.63 Å and 3 Mn (1 at 2.15, 1 at 2.21 and 1 at 2.30 Å). O2 has 1 Si at 1.64 Å and 3 Mn (1 at 1.92, 1 at 2.38 and 1 at 2.39 Å). O3 has 1 Si at 1.65 Å and 3 Mn (1 at 1.93, 1 at 2.24 and 1 at 2.52 Å). The shortest Mn–Si distance is 2.84 Å, Mn–Mn 3.25 Å and Si–Si 3.57 Å.", "Formation energy: −2.426 eV per atom, from antiferromagnetic δ-Mn (space group Im-3m, not its usual form), Si (space group Fd-3m) and O₂ molecules.", "Magnetism: undecided, since a doubled cell would be over our limit of 80 atoms, and so no order that alternates from cell to cell was tried. The results here are for the lowest order that was found without doubling the cell, which is ferrimagnetic, with a net moment of 13.00 μB per formula unit (μ₀M = 0.739 T). Spins are parallel out to 3.25 Å, and opposed in all of the Mn1–Mn2 pairs at 3.27 Å and in none of the Mn2–Mn3 pairs at 3.37 Å. The moments within atomic spheres, whose radii are about 0.4 of each atom's shortest bond and so grow with it, are Mn2 3.29, Mn1 −4.37, Mn3 4.29, O3 0.05, O1 0.06 μB.", "This is the lowest state found from eight collinear starts. On the structure to which parallel spins first relaxed, rougher runs with fewer k-points give the states these energies in meV per Mn, by the share of Mn–Mn pairs that are opposed: this order (1/3 at 3.29 Å, none at 5.10 Å and 2/3 at 5.51 Å), −27; half at 3.29 Å, all at 5.10 Å and half at 5.51 Å, −7.3; 1/3 at 3.29 Å, none at 5.10 Å and 1/3 at 5.51 Å, −2.4; half at 3.29 Å, none at 5.10 Å and half at 5.51 Å, −0.6; parallel, 0; all at 3.29 Å, none at 5.10 Å and none at 5.51 Å, +5.7. With each relaxed and with the full k-points, this state lies 3.5 meV per Mn below parallel spins. The list leaves out further states, from +29 up. In the list, the states at −7.3, −2.4, −0.6, 0 and +5.7 are metals.", "Parallel spins gain 106 meV per Mn by a distortion that changes the crystal's symmetry, to which an opposed order led, and the comparison allows for that.", "The list is from before parallel spins gained 106 meV per Mn, so its differences hold much of that gain, and aren't couplings of the spins.", "Band gap (SCAN): 1.22 eV, indirect, from Γ to the zone-boundary point k = (0.5, 0.5, 0). Both edges belong to the majority spin. The least direct gap within one spin is 1.24 eV, at a point near k = (0.25, 0.25, 0). Here k is in the reciprocal axes of the conventional cell."]}, "run_times": {"this_calculation": ["The learned potential PET-OMat, first guess at the structure, which DFT may not use (80 atoms): 8 s on 4 vCPUs (Intel Xeon).", "VASP, SCAN single point, 16 runs (80 atoms, spin-polarised): from 26 min (3×3×3 k-mesh, light settings) to 3.1 h (3×3×3 k-mesh) on 16 vCPUs, summing to 20 h.", "VASP, SCAN single point (80 atoms, 3×3×3 k-mesh, spin-polarised, light settings): 42 min on 32 vCPUs (AMD EPYC).", "The learned potential PET-OMat, finite-difference Hessian to precondition DFT's relaxation, 3 runs (80 atoms): 21 to 32 s each on 4 vCPUs (AMD EPYC), summing to 77 s.", "VASP, SCAN relaxation, 3 runs (80 atoms, 3×3×3 k-mesh, spin-polarised): from 74 min (3 steps) to 9.0 h (13 steps) on 32 vCPUs (AMD EPYC), summing to 17 h.", "VASP, SCAN single point with band energies (80 atoms, 3×3×3 k-mesh, bands at 29 k-points, spin-polarised): 5.4 h on 32 vCPUs (AMD EPYC).", "Together these used 1069 vCPU-hours."]}}